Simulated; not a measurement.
{"formula": "LaSe2Br2", "space_group": "P-1", "property": "effective masses", "method": {"name": "r²SCAN+rVV10 without spin–orbit coupling or phonons, as the bare bands' conductivity masses, averaged over each edge's carriers at 300 K", "program": "The DFT code and BoltzTraP2 26.3.1", "known_error": "In our tests against HSE06 with spin–orbit coupling, r²SCAN's mean masses were 8% off for the electrons of 12 semiconductors and 13% off for the holes of nine, which were mostly too light."}, "notes": ["A carrier's mass is the harmonic mean over directions.", "The distance to the next band is the least at one k-point, among the states within 0.1 eV of the edge.", "Values are capped at 50 mₑ. A heavier mass is only rough, and the interpolation's noise can make it far too light.", "Coordinates of k are in the reciprocal axes of the conventional cell."], "caution": "Some of these results are doubtful; see the notes after them.", "values": {"electron_mass_mₑ": 0.55, "electron_masses_by_direction_mₑ": {"along [011]": 0.19, "at 10° from [110]": 9.3, "at 13° from [101]": "over 50"}, "electron_density_of_states_mass_mₑ": 3.5, "effective_density_of_conduction_states_at_300_K_per_cm3": 1.7e+20, "conduction_bottom_at": "zone-boundary point k = (0.5, 0, −0.5)", "distance_to_the_next_conduction_band_eV": 1.67, "hole_mass_mₑ": 0.68, "hole_masses_by_direction_mₑ": {"along [011]": 0.23, "at 11° from [1−11]": "over 50", "at 22° from a": "over 50"}, "hole_density_of_states_mass_mₑ": 5.7, "effective_density_of_valence_states_at_300_K_per_cm3": 3.4e+20, "valence_top_at": "zone-boundary point k = (0.5, 0, 0)", "distance_to_the_next_valence_band_eV": 0.18}, "structure": {"cell": {"a": 7.469, "b": 8.071, "c": 8.077, "alpha": 133.41, "beta": 109.65, "gamma": 86.27}, "sites": [["La", "2i", 0.167, -0.0688, 0.2657], ["Se", "2i", 0.1157, 0.3194, 0.2647], ["Se", "2i", 0.1779, 0.866, 0.8469], ["Br", "2i", 0.1657, 0.3224, 0.7876], ["Br", "2i", 0.4282, 0.7797, 0.4893]], "relaxed_in": "r²SCAN+rVV10", "starting_structure": "a calculated one from the Alexandria database"}, "ground_state": {"method": "r²SCAN+rVV10", "program": "dft", "energy_above_hull_meV_per_atom": 91, "magnetic_order": "none"}, "notes_on_the_results": {"notes": ["Electrons, whose edge lies at the zone-boundary point k = (0.5, 0, −0.5): 0.19 mₑ along [011], 9.28 at 10° from [110] and 62 at 13° from [101], with a harmonic mean of 0.55. Their density-of-states mass, with all bands and valleys, is 3.51 mₑ. At the edge's own wavevector, the next band lies 1.83 eV higher. Among the states within 0.1 eV of the edge, that vertical distance falls to about 1.67 eV.", "Holes, whose edge lies at the zone-boundary point k = (0.5, 0, 0): 0.23 mₑ along [011], 76 at 11° from [1−11] and 160 at 22° from a, with a harmonic mean of 0.68. Their density-of-states mass, with all bands and valleys, is 5.71 mₑ. At the edge's own wavevector, the next band lies 0.54 eV lower. Among the states within 0.1 eV of the edge, that vertical distance falls to about 0.18 eV.", "HSE06 puts the conduction bottom near k = (0.27, 0.09, −0.58), so the electrons' masses may differ from these.", "The remaining notes are on the crystal's structure and ground state.", "The crystal's relaxation moved far from the starting structure.", "The crystal's strongest bonds, judged by their lengths, formed layers before its relaxation, and now form a three-dimensional network.", "Started from a learned potential's guess instead, DFT relaxes the crystal into another form, with space group C2/m and 31.14 Å³ per atom, which is 9 meV per atom lower, and which the energy above the hull doesn't count.", "At its size, the gap in r²SCAN+rVV10 is typically 20 to 40% too narrow, by our tests, and can be under half the real one."]}, "run_times": {"this_property": ["r²SCAN+rVV10 single point with band energies, 6 runs (10 atoms, 80 k-points): from 6 s (bands at 2 k-points) to 32 s (bands at 320 k-points) on 16 vCPUs (Intel Xeon), summing to 2.2 min.", "BoltzTraP2, band interpolation and Boltzmann transport (10 atoms, 3 bands, 626 irreducible k-points): 10 s on 4 vCPUs (AMD EPYC).", "Together these used 35 vCPU-minutes."]}}